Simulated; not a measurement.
{"film": "amorphous In–Ga–Zn oxide (In:Ga:Zn = 3:2:1)", "defect": "one added H", "method": "Plane-wave PAW DFT in VASP 6.6.1, with the potentials In_d, Ga_d_GW, Zn, O and H, at 450 eV, in a periodic amorphous cell of about 72 metal atoms, made self-consistent at the one k-point (¼, ¼, ¼). Each run begins with a rough one in PBEsol, which in a charged cell gives a BRMIX warning, as it starts from neutral atoms. Every run is a single point at a structure that r²SCAN relaxed in our DFT code, in a cell that a learned potential had quenched. A defect's structure is a minimum from a search about one site. It needn't be the lowest there, nor its charge the stable one. The cell has one defect for about 100 O, and a uniform background cancels any charge. Its O are matched to the perfect film's by the least movement, which also names any vacant site, and a distance from the defect is from the nearest of that site and its H. r²SCAN and LAK are meta-GGAs, and HSE06 is a screened hybrid. A quadrupole coupling, as NMR sees it, is C_Q = eQV_zz/h, where V_zz is the largest principal value in size of the electric field gradient at the nucleus, with the atoms at rest and no spin. η is that tensor's asymmetry, from 0 to 1, and near 1 the sign of C_Q means little. Q is 2.85783 for ²H, −25.58 for ¹⁷O, 772 for ¹¹⁵In, 107 for ⁷¹Ga and 122 for ⁶⁷Zn, in mb (Pyykkö, Mol. Phys. 116, 1328, 2018), the last good to 8%. The cores are frozen, so their polarisation is left out. The atoms described are any H, any hydroxyl's O, the nearest metal to any H on metal and, where electrons are trapped, the nearby metal or pair of metals whose spheres gain most s electrons in r²SCAN. Beside an H, those must also match the metals that hold the electrons in our DFT code. If that leaves no O or no metal, the most changed one is added, which is that within 4 Å whose 1s level the defect moves most, up or down. In, Ga and Zn count as bonded to O within 2.65, 2.35 and 2.5 Å, and to H within 2.45, 2.2 and 2.25, and H to O within 1.3.", "film's_making": "The film is modelled by 8 cubic, periodic and stoichiometric cells of 174 atoms, with no surface and no hydrogen of their own. A learned potential cooled each from a melt, at 10 K/ps from 1,900 to 700 K, at no pressure. r²SCAN relaxed the cells to zero pressure, though a cube keeps a shear stress of about 1 GPa, and aged them: it put a vacancy (neutral, and +2) or a proton at each O, or a hydride beside each metal atom, relaxed, undid that and relaxed again, and kept any form that was over 0.04 eV lower with no O–O or metal–metal bond. A wider search can still find lower ones. A sputtered or ALD film isn't made so, and its structure may differ.", "known_errors": "Against PySCF's r²SCAN with all electrons in 11 small molecules, the gradients at In, Ga and Zn were on average 10 to 12% too small with the usual potentials, and 2 to 4% with semicore ones, which free the next s and p shells. With either they were about 4% too small at O, and 3% too large at H. In four cells of amorphous InGaZnO₄, semicore potentials raised In's by 10%, Ga's by 9% and Zn's by 4%. No value here is corrected for that. In five defects' cells with the usual potentials, a cutoff of 600 eV or four k-points moved an element's in r²SCAN by under 1% on average. No larger cell was tried, and no second code has repeated a film.", "lab_check": "Against seven measured couplings of Zn, Ga and O in crystalline oxides and hydroxides, r²SCAN's median miss was 20%, which misses our bar of 15%, LAK's 20% and HSE06's 18%. r²SCAN's were 20 to 26% too small at three Ga, 43% at the one Zn, and up to 17% too large at three O. With semicore potentials, which we tried afterwards, its median miss was 18%. We found none at In or H, or in a film.", "series": "Quadrupole couplings: added H atoms in amorphous In–Ga–Zn oxide (In:Ga:Zn = 3:2:1)", "cell": {"name": "cell 4, site 78", "atoms_with_no_defect": "In36 Ga24 Zn12 O102", "side_Å": 13.03, "film's_density_g/cm³": 6.15}, "charge": "−1", "hydrogen_is": "a hydroxyl", "atoms_within_4_Å_of_the_defect_or_described_below,_by_their_numbers_in_this_cell,_xyz_in_Å": "H 174: 0.00 0.00 0.00; O 126: 0.00 0.96 -0.13; Ga 51: 1.80 1.61 -0.30; O 78: 2.40 -0.27 0.36; O 98: 0.23 -2.13 -1.45; In 32: -1.56 2.04 1.01; Zn 64: -0.10 -0.81 -2.80; Zn 62: 1.68 -1.16 2.13; O 75: -1.86 -2.36 1.08; O 77: 0.06 -1.08 3.06; O 100: -3.05 0.57 1.21; O 85: -0.14 1.92 2.77; O 96: 1.73 -0.13 -3.07; Ga 41: -1.39 1.34 -3.08; O 89: 1.38 2.98 -1.57; In 27: 3.18 -0.78 -1.63; O 143: -2.89 0.71 -2.14; O 84: 2.73 2.14 1.22; O 150: -0.55 3.65 0.20; In 1: -1.22 -3.51 -0.59; O 149: 3.36 1.37 -1.54; Ga 44: 1.58 -3.39 -1.26", "about_this_form": ["In r²SCAN this form's highest filled level lies over the conduction edge or within 0.3 eV of it, so in a larger cell the band may take its electrons.", "Its H is bonded as at charge +1, and metals nearby trap the two further electrons. Except in Ga-rich films with no In, such forms nearly always lie over their site's form at +1 in HSE06, even with the Fermi level at the conduction edge.", "The film doesn't go back once this defect is undone, so its changes include a lasting rearrangement."], "nuclei": [{"nucleus": "²H of atom 174", "is": "a hydroxyl's H", "neighbours_(and_how_many_O_each_metal_has)": "nearest O at 0.968 and 2.44 Å; its O has Ga at 1.92 Å (5 O), In at 2.21 Å (6 O)", "C_Q_MHz": {"r²SCAN": 0.291, "LAK": 0.291, "HSE06": 0.293}, "η": {"r²SCAN": 0.07, "LAK": 0.07, "HSE06": 0.06}}, {"nucleus": "¹⁷O of atom 126", "is": "a hydroxyl's O", "neighbours_(and_how_many_O_each_metal_has)": "Ga at 1.92 Å (5 O), In at 2.21 Å (6 O); H at 0.968 Å", "from_the_defect_Å": 0.97, "in_the_perfect_film": "Ga at 1.83 Å (5 O), Zn at 1.91 Å (4 O), In at 2.12 Å (6 O)", "moved_from_there_Å": 0.04, "in_the_perfect_film_in_r²SCAN": {"C_Q_MHz": 5.93, "η": 0.45}, "C_Q_MHz": {"r²SCAN": 6.96, "LAK": 6.87, "HSE06": 7.15}, "η": {"r²SCAN": 0.88, "LAK": 0.96, "HSE06": 0.84}}, {"nucleus": "⁷¹Ga of atom 41", "is": "a metal with a share of the trapped electrons", "neighbours": "O at 1.87, 1.90 and 2.02 Å; nearest metal Zn at 2.52 Å", "from_the_defect_Å": 3.63, "in_the_perfect_film": "O at 1.83, 1.84, 1.88 and 1.90 Å; nearest metal Zn at 2.83 Å", "moved_from_there_Å": 0.28, "s_electrons_gained_in_r²SCAN": 0.14, "in_the_perfect_film_in_r²SCAN": {"C_Q_MHz": 16.2, "η": 0.48}, "C_Q_MHz": {"r²SCAN": 23.9, "LAK": 24.8, "HSE06": 25.3}, "η": {"r²SCAN": 0.76, "LAK": 0.84, "HSE06": 0.82}}, {"nucleus": "⁶⁷Zn of atom 64", "is": "a metal with a share of the trapped electrons", "neighbours": "O at 1.91, 1.97 and 2.06 Å; nearest metal Ga at 2.52 Å", "from_the_defect_Å": 2.91, "in_the_perfect_film": "O at 1.90, 1.91, 2.11 and 2.12 Å; nearest metal Ga at 2.83 Å", "moved_from_there_Å": 1.41, "s_electrons_gained_in_r²SCAN": 0.07, "in_the_perfect_film_in_r²SCAN": {"C_Q_MHz": 26.4, "η": 0.78}, "C_Q_MHz": {"r²SCAN": 31.2, "LAK": 31.7, "HSE06": 32.0}, "η": {"r²SCAN": 0.21, "LAK": 0.23, "HSE06": 0.25}}], "other_atoms_within_4_Å": {"columns": "the atom (and its neighbours), its distance from the defect in Å, C_Q in MHz in the perfect film in r²SCAN, the same here in r²SCAN, LAK and HSE06, and η here in r²SCAN", "rows": ["Ga 51 (5 O) 2.44 23.7 18.3 18.3 18.8 0.46", "O 78 (InGa2Zn) 2.44 2.75 2.33 2.28 2.34 0.79", "O 98 (InGaZn) 2.59 5.57 4.53 4.15 4.77 0.33", "In 32 (6 O) 2.76 -166 -232 -231 -243 0.36", "Zn 62 (4 O) 2.95 30.9 25.9 26.4 26.6 0.63", "O 75 (In3) 3.19 4.79 5.33 4.92 5.60 0.35", "O 77 (In2Zn) 3.25 6.03 5.82 5.37 6.10 0.14", "O 100 (In3Ga) 3.33 4.04 3.68 3.41 3.89 0.26", "O 85 (In3Zn) 3.37 -2.60 -2.63 -2.50 -2.70 0.53", "O 96 (In2GaZn, was InGaZn2) 3.52 2.49 1.03 -0.99 1.15 0.89", "O 89 (In2Ga2) 3.64 1.86 2.16 2.13 2.22 0.40", "In 27 (6 O) 3.65 153 -136 -134 -144 0.66", "O 143 (Ga2Zn, was Ga2Zn2) 3.66 -2.67 -3.69 -3.45 3.87 0.97", "O 84 (InGa2Zn) 3.68 -3.14 -2.85 -2.76 -2.93 0.39", "O 150 (InGa2) 3.70 6.41 6.39 6.01 6.59 0.47", "In 1 (6 O, was 5 O) 3.76 87 -176 -174 -187 0.53", "O 149 (In3Ga) 3.94 -2.31 -2.17 -2.09 -2.27 0.19", "Ga 44 (4 O) 3.95 11.3 9.4 9.4 9.6 0.59"]}, "run_times": ["r²SCAN ground state, with core levels and field gradients, in VASP, 2 runs (174 to 175 atoms): 548 to 928 s each on 16 vCPUs (AMD EPYC).", "LAK ground state, with core levels and field gradients, in VASP (175 atoms): 596 s on 16 vCPUs (Intel Xeon).", "HSE06 ground state, with core levels and field gradients, in VASP (175 atoms): 2,705 s on 16 vCPUs (Intel Xeon)."]}